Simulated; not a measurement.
{"material": "amorphous SiO₂/largely crystalline HfO₂ with an oxide layer of 50% Be and 50% Ti", "family": "dipole layers between amorphous silica and largely crystalline hafnia", "design": {"dopant": "Ti", "codopant": "Be", "share": 50}, "added_cations_1e14_per_cm2": {"Be": 3.63, "Ti": 3.63}, "method": "Learned potentials made this structure. NEP89 quenched the two films, and PET-MAD relaxed them, and then, with every mass set to 25 u, melted the middle of the stack at 5000 K, held it at 3200 K for 4.5 ps, cooled it to 1400 K in 9 ps and then to 100 K, and relaxed it. r²SCAN at 500 eV (PAW, Γ point, dipole correction) then relaxed it for up to 12 steps, towards 0.12 eV/Å. Atoms tagged 0 stayed where the potentials put them, and those tagged 2 moved as one body. The undoped stacks' and crystalline oxides' values were calculated beforehand in the DFT code, with the same PAW files. A threshold shift is the vacuum step of a blank, which is the same stack with a layer of HfO₂, less this stack's.", "check_against_measurements": "This method missed its check: for six elements, differences between mean shifts were 0.32 V off, where 0.25 was allowed and predicting no change gives 0.44. That supports a large change's direction, and not its size. The other quantities are unchecked. No measured shift was compared for Be. Measured with Ti alone, in other stacks: about +0.25 V for 1 nm of its oxide (Maeng et al., Applied Physics Letters 96, 082905, 2010).", "limits": "There is no silicon channel, gate metal or fixed charge, and the layer was put at the interface by hand. The potentials have no explicit long-range electrostatics. PET-MAD's energies favour large dipoles more than r²SCAN's do, so it probably exaggerates differences between layers. The slab's free faces can set its gap. The melt's height is fixed by an assumed volume for each oxide, which the added thickness mostly repeats.", "note": "This is one small glass. Its step scatters from glass to glass by 0.6 to 1.2 V, depending on the layer, so only the mean of many is a prediction. A state's shares are as the DFT code divides it among the atoms, and another division would give other shares.", "zero_of_the_shifts": "The blank only adds HfO₂ to HfO₂, which should shift nothing, yet its vacuum step lies 0.26 ± 0.05 V from that of the stack with no layer, for an unknown cause. So the zero of these shifts is unsure by about that much, and those from the blank were mostly more negative than the measured ones.", "threshold_shift_of_all_cells_V": {"mean": 0.081, "standard_error": 0.068, "cells": 128, "mean_from_the_stack_with_no_layer": 0.345}, "r2SCAN": {"vacuum_step_hafnia_less_silica_eV": -1.771, "slab_gap_eV": 3.458, "highest_filled_state_shares": {"O": 0.95, "Si": 0.0, "Hf": 0.05, "Ti": 0.0, "Be": 0.0}, "lowest_empty_state_shares": {"O": 0.23, "Si": 0.0, "Hf": 0.06, "Ti": 0.71, "Be": 0.0}, "threshold_shift_V": 0.2, "largest_force_left_eV_per_angstrom": 0.12, "dopants": {"Be": {"effective_coordination_number": 3.05, "oxygen_bond_angstrom": 1.564, "share_of_its_oxygens_on_Si": 0.7, "share_of_its_oxygens_on_Hf": 0.2}, "Ti": {"effective_coordination_number": 4.17, "oxygen_bond_angstrom": 1.844, "share_of_its_oxygens_on_Si": 0.31, "share_of_its_oxygens_on_Hf": 0.5}}, "Si_O_Si_bridges": 40, "oxygens_on_one_Si": 16, "O_O_bonds": 0}, "structure_from_the_learned_potentials": {"cell_angstrom": [10.5, 10.5, 28.0], "elements": "O Si Si O O Si Si O O Si O O O O O O Si Si O O O O O Si O O O O O Si O O Si Si Si O O O O O Si O Si O O Si O Si O O O O O O Si Si Si O Si O Si O O O O O Si Si Si O O O O O O O Hf O O Hf Hf O Hf O Hf O O Hf O O O Hf O O Hf O Hf O O Hf O O O O Hf O O O Hf Hf O O O Hf O Hf O Hf O O O Hf O Hf O Hf O O O Hf O O Hf O O Hf O Hf O O O Hf O O Ti O O O O O O Ti Ti Ti O Be O Be Be O O O O Be", "tags": "01110110100100100000110011110000010110001101001101000110001101001101100012212112121121211212222111121122221221122221211121122112121112212211212211111111111111111111", "positions_angstrom": [[3.617, 1.126, 7.303], [8.185, 1.254, 11.642], [5.655, 2.83, 11.701], [8.01, 0.887, 10.09], [2.63, 7.328, 5.477], [5.01, 5.673, 11.94], [2.737, 1.831, 11.392], [6.095, 4.151, 5.714], [4.716, 8.518, 11.112], [1.507, 3.139, 6.1], [9.418, 0.23, 5.931], [1.856, 8.216, 9.911], [2.141, 4.634, 5.86], [0.182, 6.115, 5.923], [3.547, 5.086, 11.581], [10.441, 2.784, 5.767], [6.279, 2.517, 5.904], [1.749, 6.162, 6.253], [7.219, 9.412, 6.782], [8.988, 1.961, 7.854], [2.334, 0.644, 12.424], [6.785, 1.819, 12.26], [2.459, 2.173, 5.203], [8.832, 9.543, 6.883], [5.74, 4.281, 12.57], [0.727, 9.216, 12.178], [8.604, 4.971, 10.565], [8.833, 3.029, 15.444], [9.32, 8.074, 6.487], [2.61, 7.685, 8.572], [4.846, 8.746, 6.244], [6.202, 2.205, 7.503], [6.778, 5.261, 6.704], [5.604, 8.398, 12.542], [9.443, 6.507, 6.859], [0.087, 1.292, 9.893], [4.176, 2.294, 11.986], [1.699, 2.822, 7.694], [9.465, 6.393, 8.49], [7.808, 2.2, 5.452], [0.934, 7.928, 11.223], [5.739, 6.176, 10.588], [3.26, 8.761, 6.02], [9.929, 7.429, 10.824], [5.09, 1.649, 5.187], [9.194, 1.832, 6.229], [6.006, 3.038, 10.152], [1.449, 10.115, 13.3], [9.324, 9.931, 8.382], [0.652, 5.195, 10.374], [3.969, 6.852, 8.886], [2.619, 8.9, 7.498], [6.53, 4.688, 8.204], [9.265, 2.515, 11.75], [2.569, 6.342, 17.845], [3.077, 2.262, 8.33], [6.088, 8.315, 7.15], [6.265, 6.781, 6.659], [9.728, 5.971, 10.033], [1.521, 2.918, 11.513], [3.602, 1.123, 5.673], [2.955, 1.561, 9.804], [8.343, 5.433, 6.36], [1.749, 6.509, 7.86], [7.103, 8.264, 12.022], [9.608, 6.145, 15.61], [5.746, 3.326, 8.581], [9.284, 0.903, 9.056], [5.135, 7.51, 9.867], [5.972, 8.356, 8.782], [3.092, 10.142, 5.17], [4.138, 3.494, 8.431], [1.214, 2.88, 15.933], [0.291, 7.931, 20.807], [0.339, 9.682, 22.761], [6.714, 0.872, 17.092], [1.705, 9.681, 21.286], [0.159, 0.348, 14.12], [5.502, 9.558, 13.715], [6.954, 2.674, 21.305], [8.085, 9.897, 17.562], [5.543, 0.929, 20.816], [5.461, 4.316, 14.961], [4.091, 0.592, 16.108], [9.546, 4.425, 22.397], [3.865, 5.576, 15.185], [8.398, 9.678, 22.827], [0.215, 4.587, 18.66], [4.13, 6.162, 18.193], [8.065, 4.424, 21.018], [7.124, 5.429, 14.699], [6.954, 6.175, 21.305], [3.141, 9.679, 22.821], [8.4, 6.178, 22.827], [1.705, 2.68, 21.284], [3.902, 3.133, 18.236], [2.851, 9.433, 16.378], [9.384, 1.159, 17.424], [6.56, 6.107, 19.118], [6.957, 9.676, 21.3], [6.076, 2.378, 14.778], [1.238, 2.619, 18.992], [5.584, 2.674, 22.777], [5.538, 4.424, 20.818], [1.704, 6.181, 21.286], [2.82, 7.931, 21.002], [9.179, 3.669, 18.045], [8.068, 7.926, 21.013], [9.544, 7.927, 22.396], [5.338, 4.409, 18.757], [6.831, 9.428, 19.085], [5.54, 7.92, 20.818], [8.399, 2.674, 22.83], [9.546, 0.928, 22.396], [5.585, 6.172, 22.777], [10.231, 1.626, 15.645], [0.288, 4.429, 20.805], [2.967, 2.127, 16.872], [5.098, 6.87, 13.036], [4.43, 8.679, 17.269], [0.341, 2.68, 22.762], [7.593, 2.726, 17.339], [3.634, 3.165, 15.31], [4.287, 4.428, 22.399], [5.583, 9.676, 22.768], [0.187, 8.02, 18.653], [1.678, 6.276, 19.22], [2.822, 0.928, 21.0], [9.739, 6.325, 18.582], [4.287, 7.927, 22.399], [9.758, 8.686, 16.752], [1.915, 7.72, 17.218], [0.427, 0.737, 18.784], [2.818, 4.433, 21.003], [0.34, 6.178, 22.763], [6.05, 0.5, 15.131], [0.293, 0.934, 20.805], [4.288, 0.927, 22.397], [8.611, 10.442, 12.506], [9.505, 9.685, 19.026], [8.071, 0.927, 21.01], [5.776, 7.848, 18.471], [3.142, 2.679, 22.813], [3.142, 6.181, 22.818], [1.749, 5.06, 11.869], [2.293, 9.381, 14.471], [9.343, 4.736, 13.059], [6.191, 4.149, 16.869], [7.208, 8.153, 16.8], [8.94, 8.508, 13.992], [1.796, 5.088, 17.095], [8.793, 4.782, 14.68], [2.368, 4.565, 15.24], [8.726, 7.695, 15.632], [1.55, 4.649, 13.7], [8.348, 8.825, 12.525], [8.19, 0.179, 15.213], [9.082, 10.144, 14.024], [0.164, 2.314, 10.976], [1.649, 6.839, 12.173], [1.58, 9.641, 19.167], [6.752, 2.935, 19.118], [1.537, 0.503, 16.946], [8.946, 4.112, 11.74]]}, "structure_after_r2SCAN": {"cell_angstrom": [10.5, 10.5, 28.0], "elements": "O Si Si O O Si Si O O Si O O O O O O Si Si O O O O O Si O O O O O Si O O Si Si Si O O O O O Si O Si O O Si O Si O O O O O O Si Si Si O Si O Si O O O O O Si Si Si O O O O O O O Hf O O Hf Hf O Hf O Hf O O Hf O O O Hf O O Hf O Hf O O Hf O O O O Hf O O O Hf Hf O O O Hf O Hf O Hf O O O Hf O Hf O Hf O O O Hf O O Hf O O Hf O Hf O O O Hf O O Ti O O O O O O Ti Ti Ti O Be O Be Be O O O O Be", "tags": "01110110100100100000110011110000010110001101001101000110001101001101100012212112121121211212222111121122221221122221211121122112121112212211212211111111111111111111", "positions_angstrom": [[3.617, 1.126, 7.303], [8.206, 1.205, 11.636], [5.7, 2.78, 11.657], [8.008, 0.879, 10.082], [2.63, 7.328, 5.477], [5.032, 5.621, 11.883], [2.787, 1.816, 11.365], [6.095, 4.151, 5.714], [4.797, 8.469, 11.123], [1.507, 3.139, 6.1], [9.418, 0.23, 5.931], [1.864, 8.199, 9.904], [2.141, 4.634, 5.86], [0.182, 6.115, 5.923], [3.554, 5.077, 11.55], [10.441, 2.784, 5.767], [6.279, 2.517, 5.904], [1.749, 6.162, 6.253], [7.219, 9.412, 6.782], [8.988, 1.961, 7.854], [2.487, 0.583, 12.36], [6.785, 1.733, 12.27], [2.459, 2.173, 5.203], [8.832, 9.543, 6.883], [5.8, 4.227, 12.506], [0.829, 9.194, 12.102], [8.636, 4.96, 10.57], [9.409, 2.935, 15.07], [9.32, 8.074, 6.487], [2.61, 7.685, 8.572], [4.846, 8.746, 6.244], [6.202, 2.205, 7.503], [6.778, 5.261, 6.704], [5.756, 8.326, 12.501], [9.443, 6.507, 6.859], [0.089, 1.252, 9.896], [4.212, 2.303, 11.951], [1.699, 2.822, 7.694], [9.465, 6.393, 8.49], [7.808, 2.2, 5.452], [0.961, 7.872, 11.201], [5.757, 6.118, 10.525], [3.26, 8.761, 6.02], [9.931, 7.417, 10.838], [5.09, 1.649, 5.187], [9.194, 1.832, 6.229], [6.061, 2.979, 10.124], [1.646, 10.011, 13.203], [9.324, 9.931, 8.382], [0.71, 5.231, 10.278], [3.969, 6.852, 8.886], [2.619, 8.9, 7.498], [6.53, 4.688, 8.204], [9.272, 2.476, 11.755], [3.078, 6.294, 17.62], [3.077, 2.262, 8.33], [6.088, 8.315, 7.15], [6.265, 6.781, 6.659], [9.75, 5.963, 10.012], [1.532, 2.848, 11.542], [3.602, 1.123, 5.673], [2.968, 1.544, 9.785], [8.343, 5.433, 6.36], [1.749, 6.509, 7.86], [7.239, 8.188, 11.938], [10.052, 6.03, 15.392], [5.746, 3.326, 8.581], [9.283, 0.898, 9.048], [5.156, 7.478, 9.851], [5.972, 8.356, 8.782], [3.092, 10.142, 5.17], [4.138, 3.494, 8.431], [1.789, 2.865, 15.738], [0.806, 7.87, 20.524], [0.855, 9.621, 22.478], [7.121, 0.78, 16.987], [2.22, 9.619, 21.004], [0.378, 0.243, 14.034], [5.695, 9.472, 13.683], [7.469, 2.612, 21.022], [8.527, 9.812, 17.311], [6.058, 0.867, 20.534], [5.978, 4.282, 14.799], [4.496, 0.551, 15.987], [10.061, 4.364, 22.114], [4.431, 5.538, 15.159], [8.913, 9.617, 22.544], [0.678, 4.502, 18.364], [4.626, 6.14, 18.018], [8.581, 4.362, 20.735], [7.73, 5.142, 14.199], [7.469, 6.114, 21.022], [3.656, 9.617, 22.538], [8.915, 6.117, 22.544], [2.22, 2.618, 21.001], [4.465, 3.14, 18.01], [3.282, 9.372, 16.17], [9.815, 1.069, 17.13], [7.098, 6.085, 18.882], [7.472, 9.614, 21.017], [6.736, 2.349, 14.936], [1.782, 2.519, 18.672], [6.099, 2.613, 22.494], [6.054, 4.362, 20.536], [2.219, 6.119, 21.003], [3.335, 7.87, 20.72], [9.727, 3.557, 17.619], [8.584, 7.864, 20.73], [10.059, 7.866, 22.114], [5.926, 4.395, 18.492], [7.297, 9.349, 18.841], [6.055, 7.858, 20.535], [8.914, 2.612, 22.547], [10.061, 0.866, 22.112], [6.1, 6.111, 22.494], [10.823, 1.63, 15.48], [0.804, 4.368, 20.522], [3.441, 2.107, 16.754], [5.251, 6.797, 12.99], [4.912, 8.623, 16.971], [0.856, 2.619, 22.479], [8.022, 2.641, 16.947], [4.194, 3.097, 15.138], [4.802, 4.367, 22.116], [6.099, 9.615, 22.485], [0.662, 7.925, 18.379], [2.151, 6.243, 18.962], [3.338, 0.867, 20.718], [10.212, 6.236, 18.329], [4.803, 7.866, 22.116], [10.242, 8.588, 16.488], [2.395, 7.635, 16.958], [0.868, 0.644, 18.511], [3.334, 4.371, 20.72], [0.855, 6.117, 22.48], [6.394, 0.422, 15.05], [0.809, 0.872, 20.522], [4.804, 0.866, 22.114], [8.711, 10.394, 12.453], [9.988, 9.598, 18.759], [8.586, 0.865, 20.727], [6.236, 7.782, 18.224], [3.657, 2.618, 22.53], [3.657, 6.12, 22.535], [1.707, 5.032, 11.856], [2.562, 9.287, 14.315], [10.126, 4.678, 12.694], [6.811, 4.3, 16.641], [7.683, 7.986, 16.615], [9.253, 8.372, 13.769], [2.311, 5.016, 16.909], [9.434, 4.684, 14.333], [2.927, 4.512, 15.115], [9.169, 7.592, 15.432], [1.938, 4.676, 13.718], [8.526, 8.722, 12.373], [8.388, -0.151, 15.124], [9.313, 10.014, 13.911], [0.194, 2.218, 11.016], [1.654, 6.807, 12.186], [2.078, 9.58, 18.854], [7.311, 2.902, 18.793], [1.949, 0.474, 16.679], [9.162, 4.079, 11.639]]}, "run_times": ["melt and quench of 2 cells with the learned potential PET-MAD, 64 runs (164 atoms): 2,217 to 6,527 s each on 4 vCPUs (AMD EPYC, Intel Xeon).", "r²SCAN relaxation, 128 runs (164 atoms): 104 to 839 s each on 16 vCPUs (AMD EPYC, Intel Xeon).", "HSE06 single point, 4 runs (164 atoms): 380 to 562 s each on 16 vCPUs (AMD EPYC)."]}